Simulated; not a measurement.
{"film": "Mo3Si", "face": "Mo₃Si(110)", "precursor": "Mo(N(CH3)2)4", "co_reactants": ["SiH3CH3"], "about": "A calculated cycle of thermal atomic layer deposition (ALD), in growth on one face of the film itself, so it says nothing of nucleation on another material. Its values are calculated, and use a measurement only where they say so. The precursor and the process may never have been tried, and volatility wasn't calculated. * marks an adsorbed species, (g) a gas and (s) a solid. Formulas show which atoms are joined, and no multiple bonds.", "caveat": "In rev-vdW-DF2's tests of this slab with Cl, CO and an adatom, a finer k-mesh than the energies' moved an energy of adsorption by up to 0.008 eV (0.5%), a wider cell (where the site was the same) by 0.005 eV (0.3%), and more held layers by 0.05 eV (3.1%), where the percentages are of those energies' mean size.", "series": ["Thermal ALD on Mo₃Si(110) with SiH3CH3, in which the metal's precursor changes", "Thermal ALD on Mo₃Si(110) from Mo(N(CH3)2)4, in which the co-reactant changes", "Thermal ALD from Mo(N(CH3)2)4 and SiH3CH3, in which the film or its face changes"], "conditions": "Mo(N(CH3)2)4 at 10 Pa for 2 s, then SiH3CH3 at 100 Pa for 10 s, each followed by 5 s in vacuum.", "method": {"slab": "The slab was cut from the crystal at rev-vdW-DF2's lattice (a = 4.891 Å), and is 6.7 Å thick, with its lowest 44% of atoms held and Si outermost. In rev-vdW-DF2 it had the lowest surface energy of 15 endings of 5 low-index faces that aren't polar, each in its smallest cell, at chemical potentials midway between those of the film's equilibria with its two neighbouring solids.", "dft": "Plane-wave PAW DFT in our DFT code. Each adsorbed fragment and each step was calculated alone on a slab about 11 to 14 Å wide. Learned potentials proposed poses and paths, and rev-vdW-DF2 gave the structures and the adsorbates' harmonic vibrations. r²SCAN+rVV10, optB88-vdW and RPBE are single points on those. optB88-vdW is close kin to rev-vdW-DF2, so their agreement shows little. RPBE has no dispersion, and can leave a molecule unbound on those structures, which acts as a false barrier to its landing, so its kinetics means little for bulky precursors.", "network": "The steps were listed by rule: the loss of each ligand, the scissions of small fragments, chosen transfers of H and of ligands, and the ways to volatile products. A step outside that list may be faster. A metal complex or silane that any of our cycles doses is taken only in the pose in which it lands, even where a step makes it on the face. Some have a form that is lower by 0.2 to about 2 eV, so such a step can be far too slow. A larger ligand breaks down only by the one or two routes that a rough search with the learned potential PET-MAD found easiest, and takes H in one order. That choice matters: for one Ru precursor, adding other cycles' carbon fragments cut the growth 7 to 600 times, and the precursor's own deposition thousands of times.", "rates": "Harmonic transition-state theory, on the adsorbates' own modes less a saddle's lowest, with those under 50 cm⁻¹ raised to that, and ideal gases with their full entropy. There's no tunnelling, and equivalent paths count once. Diffusion and a molecule's landing in its adsorbed state are assumed to have no barrier. An atom joins or leaves a solid, with no barrier, as a bare adatom. On a flat face a lone one usually lies well above the solid, so the last ligand may leave more easily at a real step or island. A metal atom can also do so with one of the face's O, as at a kink, and in a further run with one halogen. Either can give etching, which may or may not be real. Where DFT's layers of a compound film's own elements, or of Al or Zn, gather into islands, atoms also pass straight between those and the solids, which can speed etching as well as growth, though a step's values are a lone adatom's. Other atoms first have to leave theirs.", "simulation": "Our own mean-field rate equations, with 15 sites a nm² and nothing fitted to measurements, ran from the clean face for up to 100 cycles. Residues can go on building up for thousands, so even a growth that isn't marked as still changing may later fall, or stop. By-products never return, one with a metal, Si or B but no C or H leaves no faster than its vapour pressure in that functional allows (where it isn't also a reactant, and the calculated solids and 100 Pa of O2 can make it up; RPBE's is often many powers of ten above the others', and can give false etching), and the face keeps its structure. In a cycle, residues stay on top and block the face, and a solid that their chemical potentials favour is only noted. The precursor was also run by itself, on the steps that all its cycles on this face share, and once more with its metal's carbides, nitrides, oxides and phosphides free to grow and one atomic layer of the film within reach. Any carbon of its own can also become graphite, with no barrier, in a third such run, and in no other. In those three its own O, and its N except on a nitride, are crowded as its other fragments are. No other solid has a surface of its own, so the model can miss the growth of an oxide that ends a real window. The cycles ended sooner only where they repeated exactly, or were very slow to integrate. Any others are marked as still changing if their deposit varied by over 5% plus 0.005 atoms a nm² in the last 30, unless they swing. A swing's mean can depend on the time steps. The metal and each calculated compound of the film's two elements can grow, with no barrier to nucleation or to mixing, though a bare metal atom reaches a compound only through its pure solid, and one atomic layer of the earlier film can react in each cycle, or in the whole of a reactant's run by itself. Many windows rest on that depth. Si or B that nothing takes up stays adsorbed, so its dose limits itself by assumption. Bare foreign adatoms that are under 1e-20 a site name no solid, unless the face also holds islands of them, or bare carbon chains.", "crowding": "A fragment's binding weakens as in DFT's layers of it, or of one with the same two or more atoms other than H, and steeply beyond the densest, which a small cell can make too sharp for a large ligand. Any other, and NH3, is raised by the layer's spreading pressure times its van der Waals footprint, and if it's volatile by at most its binding. Any attraction in DFT's layers is left out, unless single atoms gather into islands. A gas with a calculated vapour pressure counts as volatile above 1e-4 Pa, a sharp switch that can itself start or stop the growth. Only this cycle's own layers lend their curves, so another cycle on this face may crowd the same fragment differently. A molecule that may lie on top of the layer takes almost no room, so one that evaporates slowly can pile up past a layer. A metal complex's saddle is raised as its reactants are, and any other by the mean of its two sides. There are no hydrogen bonds between unlike species, so NH3 and H2O are hindered too much. In 5678 of our rev-vdW-DF2 calculations of a fragment or a saddle in a layer of another, made after this rule was chosen, the mean rise was 0.52 eV, and 0.80 eV by this rule, whose mean error was 0.50 eV (77% of the rises' mean size). 40% of those layers were of O, CO, Cl or F, and 75% on pure metals. A full layer can jam, since a step's products need their whole size in it, which can give a false lack of growth. Growth can be very sensitive to those sizes: making one residue 7% smaller cut one cycle's a hundredfold, and giving fragments that differ only in H their own sizes, in place of one, moved some onsets by over 200 K, in several functionals alike. The model also assumes that H crowds only H, that bare metal atoms crowd only each other, that a co-reactant's own O, N, halogen, Si, B, Al or Zn species crowd only each other (but for O beside a halide or oxide precursor), and that all the rest crowd each other. In DFT's layers those groups do crowd each other. The assumption stands in for a real layer's defects and for reactions on top of it, so the groups' amounts can add up to more than a real face holds. One further run has a single group. Where a layer was calculated in two cells, and its lone fragment binds more strongly in the wider one than in the narrower, that gain is left out, as is any smaller repulsion."}, "checks_against_measurements": ["This model missed our pass mark against published processes (70% of each outcome right, and temperatures within 50 K, better than guessing their median and 75% in order). So did an earlier version, whose cases guided its changes. It ran at its own doses, on flat faces, and is fitted to no case, but wasn't built blind to any. Growth counted, self-limited or not, at any temperature that the paper tried, unless one foreign solid stayed favoured. The figures are rev-vdW-DF2's. Its new cases are too few for a pass. Of 6 processes that grew the metal, it grew it in 3, but all of those are just old cases with one more dose. In 6 that grew an oxide or a nitride, it grew no metal, but nothing else either. For 7 precursors, its temperatures of decomposition were a mean 219 K from the published ones (42% of the absolute temperature; +162 K with its sign), or 120 K (23%; +40 K) if their carbon can become graphite, against 85 K for guessing their median. Many of the published ones are only upper bounds, and one is disputed. On the old cases, which are no test of the changes, it grew the metal in 19 of the 24 that did (RPBE in 4, and rev-vdW-DF2 in 2 if every adsorbate crowds every other), and wrongly in 3 of the 11 that didn't. It was off by 78 K (16%; +58 K) in 18 lowest reported temperatures of growth, against 47 K for guessing, and by 267 K (50%; +255 K) in 8 of decomposition, or 126 K (24%; +37 K) with graphite, against 86 K. Temperatures outside 50 to 650 °C count as those ends, and without graphite 9 of the 15 precursors didn't decompose below 650 °C. Most of the processes that grew the metal burn the ligands of Ru, Rh or Ir, and none confirms the model's growth from a chloride, or of a silicide or an aluminide.", "Against the tabulated enthalpies of 26 whole reactions of 12 precursors (halides, carbonyls and RuO₄), for each molecule of precursor, the mean absolute error was 1.57 eV (47% of the mean size) in rev-vdW-DF2, 1.59 (47%) in r²SCAN+rVV10, 1.94 (57%) in optB88-vdW and 1.76 (52%) in RPBE. Every one was too far uphill in every method, so the methods' spread doesn't show this error. VASP repeated three of them in all but RPBE, and was a further 0.05 to 0.36 eV uphill (2% to 13% of the error). In rev-vdW-DF2, 93 differences between them of over 0.3 eV (5.1 on average) were 15% off, and 95% had the right sign. So rev-vdW-DF2 missed our pass mark (0.5 eV and 15%). For 3 that burn two precursors' ligands, the mean absolute error was 5.53 eV (8.9% of the mean size) in rev-vdW-DF2, 4.46 (7.1%) in r²SCAN+rVV10, 5.67 (9.1%) in optB88-vdW and 4.88 (7.8%) in RPBE. So rev-vdW-DF2 missed our pass mark (the same).", "Against 15 barriers of small molecules on Ru, Rh, Ir and NiAl, derived from measurements (three are those of functionals that match molecular beams, one of them RPBE), the mean absolute error was 0.41 eV (46% of the mean size) in rev-vdW-DF2, 0.50 (55%) in r²SCAN+rVV10, 0.35 (39%) in optB88-vdW and 0.16 (18%) in RPBE. On average rev-vdW-DF2 put the 7 from the gas 0.56 eV (77%) too low, the 5 splittings on the surface 0.29 eV (31%) too low and the 3 recombinations 0.28 eV (22%) too high. In rev-vdW-DF2, 29 differences between them of over 0.2 eV (0.87 on average) were 58% off, and 86% had the right sign. So rev-vdW-DF2 missed our pass mark (0.2 eV and 25%, with differences under 50% off and 85% right in sign). RPBE met it. Trends between faces are barely tested. No measured case had a halogen, a precursor or a large ligand, or was on Mo or a silicide.", "Against 9 binding energies of H, O and small molecules on Ru, Rh and Ir, derived from measurements, the mean absolute error was 0.33 eV (29% of the mean size) in rev-vdW-DF2, 0.49 (43%) in r²SCAN+rVV10, 0.33 (29%) in optB88-vdW and 0.29 (25%) in RPBE. In rev-vdW-DF2, all of them were too strong. RPBE's error is mostly that of NH₃ and two alkanes, which it binds too weakly or not at all. In rev-vdW-DF2, 7 differences between them of over 0.2 eV (0.61 on average) were 25% off, and 100% had the right sign. So rev-vdW-DF2 missed our pass mark (0.2 eV and 25%, with differences under 50% off and 85% right in sign). Trends between faces are barely tested. No measured case had a halogen, a precursor or a large ligand, or was on Mo or a compound."], "this_network": {"fragments": 59, "steps": {"with a saddle": 94, "with no saddle on their lowest proposed path": 1, "with an estimated top": 1}, "layers": 16}, "how_steps_are_given": "Each functional's list is the reaction energy and the barrier (electronic, in eV), and log10 of the rate constant per second at 200, 300 and 400 °C. All are for the bare face, and count from reactants that lie apart, so crowding changes them. A rate is the constant times each reactant's coverage, and a landing's is for one site at its dose's pressure. The bonds and the prefactor are rev-vdW-DF2's, and the prefactor goes with the electronic barrier at 300 °C. The lists of fastest steps rank only scissions, chosen transfers and desorption, and not additions or most other reverse steps, which may be faster.", "cycle": {"simulation": "rev-vdW-DF2's at 400 °C", "outcome": "no growth of Mo3Si, with solid SiC favoured; the precursor by itself deposits more if its residues can form MoC", "route": "A closed route for one unit of film, which doesn't run at any useful rate. It's pieced together from the commonest steps in any of that simulation's cycles, with a preference for taking up a co-reactant and for ordinary by-products.", "net": {"reaction": "3 Mo(N(CH3)2)4(g) + SiH3CH3(g) → Mo3Si(s) + 12 CH3NCH2(g) + 7 H2(g) + CH4(g)", "electronic energy, and free energy at 200, 300 and 400 °C with each gas at 1 bar, in eV": {"rev-vdW-DF2": [7.99, -4.96, -7.24, -9.53], "r²SCAN+rVV10": [9.37, -3.58, -5.86, -8.15], "optB88-vdW": [8.66, -4.29, -6.57, -8.87], "RPBE": [5.46, -7.49, -9.77, -12.06]}, "agreement": "The functionals agree on the sign at 300 °C, where they differ by up to 3.91 eV, or 53% of its mean size.", "by_other_methods": {"about": "Enthalpy at 298 K, partly from measurement. The gases and the solid's free atoms are in each method, in Gaussians, with rev-vdW-DF2's vibrations. The atoms condense by their elements' measured enthalpies of sublimation (CRC Handbook, 2000), and a compound forms from its elements in rev-vdW-DF2. It has no spin–orbit coupling, whose lowering of a heavy atom would put deposition further downhill. No rate or simulation uses it. Against the tabulated enthalpies of 12 reductions of gaseous halides and oxides by H₂, the mean absolute error was 0.46 eV (20% of the mean size) in ωB97M-V, 0.55 (23%) in ωB97M(2) and 0.35 (15%) in CCSD(T). So ωB97M-V missed our pass mark (0.5 eV and 15%). On the 26 reactions by which the slabs' methods were checked, the mean absolute error was 0.72 eV (21% of the mean size) in ωB97M-V, 0.85 (25%) in ωB97M(2) and 0.32 (9.4%) in CCSD(T). On the 3 that burn ligands, the mean absolute error was 1.68 eV (2.7% of the mean size) in ωB97M-V, 1.68 (2.7%) in ωB97M(2) and 0.32 (2.1%) in CCSD(T) (on the 1 that gave a value). No scored case had Rh or Ir.", "enthalpy_at_25_°C_eV": {"CCSD(T)": 4.17, "ωB97M-V": 4.07, "ωB97M(2)": 5.35}}}, "doses": [{"dose": "Mo(N(CH3)2)4", "sum": "3 Mo(N(CH3)2)4(g) + Si* → Mo3Si(s) + 12 CH3NCH2(g) + 6 H2(g)", "steps": [{"step": "Mo(N(CH3)2)4(g) → Mo(N(CH3)2)4*", "times": "3", "rev-vdW-DF2": [-1.25, 0.0, 3.7, 3.6, 3.6], "r²SCAN+rVV10": [-1.39, 0.0, 3.7, 3.6, 3.6], "optB88-vdW": [-1.39, 0.0, 3.7, 3.6, 3.6], "RPBE": [-0.08, 0.0, -1.2, -1.0, -0.9]}, {"step": "Mo(N(CH3)2)4* → Mo(CH3NCH2)(N(CH3)2)3* + H*", "times": "3", "rev-vdW-DF2": [-1.82, 0.0, 13.0, 13.1, 13.1], "r²SCAN+rVV10": [-1.84, 0.0, 13.0, 13.1, 12.3], "optB88-vdW": [-1.57, 0.0, 12.7, 11.8, 11.3], "RPBE": [0.13, 1.44, -6.3, -3.8, -2.0], "bonds_at_the_saddle": "C–H 1.47 Å", "log10_prefactor": 13.1}, {"step": "Mo(CH3NCH2)(N(CH3)2)3* → Mo(N(CH3)2)3* + CH3NCH2*", "times": "3", "rev-vdW-DF2": [-1.02, 0.27, 9.9, 10.5, 10.9], "r²SCAN+rVV10": [-0.93, 0.32, 9.4, 10.1, 10.5], "optB88-vdW": [-1.07, 0.23, 10.4, 10.9, 11.2], "RPBE": [-1.14, 0.06, 12.1, 12.3, 12.4], "bonds_at_the_saddle": "Mo–C 3.26 Å", "log10_prefactor": 12.9}, {"step": "Mo(N(CH3)2)3* → Mo(N(CH3)2)2* + N(CH3)2*", "times": "3", "rev-vdW-DF2": [-0.46, 0.42, 8.9, 9.7, 10.2], "r²SCAN+rVV10": [-0.5, 0.33, 9.8, 10.5, 10.9], "optB88-vdW": [-0.3, 0.5, 8.0, 9.0, 9.6], "RPBE": [-0.39, 0.3, 10.1, 10.7, 11.1], "bonds_at_the_saddle": "Mo–N 3.03 Å", "log10_prefactor": 13.3}, {"step": "Mo(N(CH3)2)2* → Mo(N(CH3)2)* + N(CH3)2*", "times": "3", "rev-vdW-DF2": [0.33, 0.72, 7.1, 8.4, 9.4], "r²SCAN+rVV10": [0.38, 0.77, 6.5, 7.9, 8.9], "optB88-vdW": [0.34, 0.66, 7.8, 9.0, 9.8], "RPBE": [0.28, 0.3, 10.1, 10.7, 11.2], "bonds_at_the_saddle": "Mo–N 3.13 Å", "log10_prefactor": 14.7}, {"step": "Mo(N(CH3)2)* → Mo(CH3NCH2)* + H*", "times": "3", "rev-vdW-DF2": [0.37, 0.87, 6.3, 7.6, 8.6], "r²SCAN+rVV10": [0.39, 0.9, 5.9, 7.3, 8.3], "optB88-vdW": [0.46, 0.92, 5.7, 7.2, 8.2], "RPBE": [0.49, 0.63, 8.6, 9.4, 9.9], "bonds_at_the_saddle": "C–H 1.70 Å", "log10_prefactor": 15.3}, {"step": "Mo(CH3NCH2)* → Mo* + CH3NCH2*", "times": "3", "rev-vdW-DF2": [0.45, 1.09, 1.5, 3.4, 4.8], "r²SCAN+rVV10": [0.52, 1.17, 0.5, 2.7, 4.2], "optB88-vdW": [0.45, 1.05, 1.8, 3.7, 5.1], "RPBE": [0.58, 1.16, 0.6, 2.8, 4.2], "bonds_at_the_saddle": "Mo–N 2.86 Å", "log10_prefactor": 13.0}, {"step": "N(CH3)2* → CH3NCH2* + H*", "times": "6", "rev-vdW-DF2": [0.37, 0.94, 4.1, 5.6, 6.6], "r²SCAN+rVV10": [0.41, 1.01, 3.3, 5.0, 6.1], "optB88-vdW": [0.44, 1.02, 3.2, 4.9, 6.1], "RPBE": [0.55, 1.06, 2.8, 4.6, 5.8], "bonds_at_the_saddle": "C–H 1.56 Å", "log10_prefactor": 13.9}, {"step": "CH3NCH2* → CH3NCH2(g)", "times": "12", "rev-vdW-DF2": [1.68, 1.68, 1.1, 4.0, 6.1], "r²SCAN+rVV10": [1.74, 1.74, 0.4, 3.5, 5.6], "optB88-vdW": [1.66, 1.66, 1.2, 4.1, 6.2], "RPBE": [0.68, 0.68, 11.7, 12.8, 13.1], "log10_prefactor": 18.8}, {"step": "2 H* → H2*", "times": "6", "rev-vdW-DF2": [-0.2, 0.04, 13.0, 13.1, 13.1], "r²SCAN+rVV10": [-0.16, 0.1, 13.0, 13.1, 13.1], "optB88-vdW": [-0.27, 0.0, 13.0, 13.1, 13.1], "RPBE": [-0.3, 0.0, 13.0, 13.1, 13.1], "bonds_at_the_saddle": "H–H 1.39 Å", "log10_prefactor": 13.4}, {"step": "H2* → H2(g)", "times": "6", "rev-vdW-DF2": [0.38, 0.38, 11.6, 12.2, 12.5], "r²SCAN+rVV10": [0.45, 0.45, 10.9, 11.5, 12.0], "optB88-vdW": [0.32, 0.32, 12.2, 12.6, 12.9], "RPBE": [0.16, 0.16, 13.0, 13.1, 13.1], "log10_prefactor": 15.5}, {"step": "Mo* → Mo(s)", "times": "3", "reaction_energy_eV": {"rev-vdW-DF2": -1.19, "r²SCAN+rVV10": -1.27, "optB88-vdW": -1.19, "RPBE": -1.09}}, {"step": "3 Mo(s) + Si* → Mo3Si(s)", "reaction_energy_eV": {"rev-vdW-DF2": -0.87, "r²SCAN+rVV10": -1.03, "optB88-vdW": -0.8, "RPBE": -0.95}}]}, {"dose": "SiH3CH3", "sum": "SiH3CH3(g) → H2(g) + CH4(g) + Si*", "steps": [{"step": "SiH3CH3(g) → SiH3CH3*", "rev-vdW-DF2": [-1.43, 0.0, 5.1, 5.0, 5.0], "r²SCAN+rVV10": [-1.54, 0.0, 5.1, 5.0, 5.0], "optB88-vdW": [-1.3, 0.0, 5.1, 5.0, 5.0], "RPBE": [-0.75, 0.0, 5.1, 5.0, 5.0]}, {"step": "SiH3CH3* → SiH2CH3* + H*", "rev-vdW-DF2": [0.02, 0.31, 10.1, 10.6, 10.9], "r²SCAN+rVV10": [-0.05, 0.26, 10.6, 11.0, 11.3], "optB88-vdW": [0.14, 0.38, 9.3, 10.0, 10.4], "RPBE": [0.09, 0.31, 10.0, 10.5, 10.9], "bonds_at_the_saddle": "Si–H 1.82 Å", "log10_prefactor": 13.3}, {"step": "SiH2CH3* → SiHCH3* + H*", "rev-vdW-DF2": [0.12, 0.12, 11.7, 12.0, 12.2], "r²SCAN+rVV10": [0.15, 0.15, 11.3, 11.7, 11.9], "optB88-vdW": [0.13, 0.13, 11.5, 11.8, 12.0], "RPBE": [0.15, 0.15, 11.3, 11.6, 11.9], "bonds_at_the_saddle": "Si–H 2.34 Å", "log10_prefactor": 13.0}, {"step": "SiHCH3* → SiCH3* + H*", "rev-vdW-DF2": [0.25, 0.25, 10.7, 11.3, 11.6], "r²SCAN+rVV10": [0.23, 0.23, 11.0, 11.5, 11.8], "optB88-vdW": [0.31, 0.31, 10.1, 10.8, 11.2], "RPBE": [0.3, 0.3, 10.2, 10.8, 11.3], "bonds_at_the_saddle": "Si–H 2.45 Å", "log10_prefactor": 13.5}, {"step": "SiCH3* → CH3* + Si*", "rev-vdW-DF2": [0.12, 1.04, 1.6, 3.5, 4.8], "r²SCAN+rVV10": [0.2, 1.16, 0.2, 2.4, 3.8], "optB88-vdW": [0.17, 1.1, 1.0, 3.0, 4.3], "RPBE": [0.26, 1.19, 0.0, 2.2, 3.7], "bonds_at_the_saddle": "C–Si 2.21 Å", "log10_prefactor": 12.6}, {"step": "CH3* + H* → CH4*", "rev-vdW-DF2": [-0.22, 0.83, 3.7, 5.2, 6.3], "r²SCAN+rVV10": [-0.21, 0.91, 2.8, 4.5, 5.6], "optB88-vdW": [-0.3, 0.81, 3.9, 5.3, 6.4], "RPBE": [-0.45, 0.85, 3.4, 5.0, 6.1], "bonds_at_the_saddle": "C–H 1.66 Å", "log10_prefactor": 12.5}, {"step": "CH4* → CH4(g)", "rev-vdW-DF2": [0.14, 0.14, 11.2, 11.2, 11.3], "r²SCAN+rVV10": [0.16, 0.16, 10.9, 11.0, 11.1], "optB88-vdW": [0.18, 0.18, 10.8, 10.9, 11.0], "RPBE": [-0.09, 0.0, 13.0, 13.1, 13.0], "log10_prefactor": 12.5}, {"step": "2 H* → H2*", "values": "as above"}, {"step": "H2* → H2(g)", "values": "as above"}]}]}, "competing_reactions": {"fastest_steps_of_each_reactant_and_ligand": {"Mo(N(CH3)2)4*": [{"step": "Mo(N(CH3)2)4* → Mo(CH3NCH2)(N(CH3)2)3* + H*", "values": "as above"}, {"step": "Mo(N(CH3)2)4* → Mo(N(CH3)2)3* + N(CH3)2*", "note": "Its lowest proposed path had no saddle. Any further barrier is the height of a pose on that path over the lowest one.", "rev-vdW-DF2": [-3.2, 0.24, 10.7, 11.2, 11.6], "r²SCAN+rVV10": [-3.18, 0.24, 10.7, 11.3, 11.6], "optB88-vdW": [-3.08, 0.24, 10.7, 11.2, 11.6], "RPBE": [-1.55, 0.52, 7.7, 8.7, 9.5], "log10_prefactor": 13.3}, {"step": "Mo(N(CH3)2)4* → Mo(N(CH3)2)4(g)", "rev-vdW-DF2": [1.25, 1.25, 5.4, 7.5, 8.9], "r²SCAN+rVV10": [1.39, 1.39, 3.9, 6.3, 7.9], "optB88-vdW": [1.39, 1.39, 3.9, 6.2, 7.9], "RPBE": [0.08, 0.08, 13.0, 13.1, 13.1], "log10_prefactor": 18.5}], "SiH3CH3*": [{"step": "SiH3CH3* → SiH2CH3* + H*", "values": "as above"}, {"step": "SiH3CH3* → SiH3* + CH3*", "rev-vdW-DF2": [0.18, 0.89, 3.2, 4.8, 5.9], "r²SCAN+rVV10": [0.16, 0.88, 3.3, 4.9, 6.0], "optB88-vdW": [0.22, 0.96, 2.4, 4.2, 5.4], "RPBE": [0.23, 0.99, 2.2, 3.9, 5.2], "bonds_at_the_saddle": "C–Si 2.26 Å", "log10_prefactor": 12.6}, {"step": "SiH3CH3* → SiH3CH3(g)", "rev-vdW-DF2": [1.43, 1.43, 2.0, 4.6, 6.3], "r²SCAN+rVV10": [1.54, 1.54, 0.7, 3.5, 5.4], "optB88-vdW": [1.3, 1.3, 3.4, 5.7, 7.3], "RPBE": [0.75, 0.75, 9.2, 10.5, 11.4], "log10_prefactor": 17.1}], "N(CH3)2*": [{"step": "N(CH3)2* → CH3NCH2* + H*", "values": "as above"}]}, "the_precursor_alone": {"about": "One dose and purge of the precursor on the clean face at 400 °C, in rev-vdW-DF2's simulation.", "gases_given_off_less_taken_up_per_nm2": {"CH3NCH2(g)": 99, "H2(g)": 81, "Mo(N(CH3)2)4(g)": -28, "HCN(g)": 12, "N2(g)": 0.17}, "left_on_each_nm2": {"C2*": 6.5, "C*": 0.072}, "one_of_its_routes": "Mo(N(CH3)2)4(g) → Mo(s) + 4 CH3NCH2(g) + 2 H2(g)", "steps": [{"step": "Mo(N(CH3)2)4(g) → Mo(N(CH3)2)4*", "values": "as above"}, {"step": "Mo(N(CH3)2)4* → Mo(CH3NCH2)(N(CH3)2)3* + H*", "values": "as above"}, {"step": "Mo(CH3NCH2)(N(CH3)2)3* → Mo(N(CH3)2)3* + CH3NCH2*", "values": "as above"}, {"step": "Mo(N(CH3)2)3* → Mo(N(CH3)2)2* + N(CH3)2*", "values": "as above"}, {"step": "Mo(N(CH3)2)2* → Mo(N(CH3)2)* + N(CH3)2*", "values": "as above"}, {"step": "Mo(N(CH3)2)* → Mo(CH3NCH2)* + H*", "values": "as above"}, {"step": "Mo(CH3NCH2)* → Mo* + CH3NCH2*", "values": "as above"}, {"step": "N(CH3)2* → CH3NCH2* + H*", "times": "2", "values": "as above"}, {"step": "CH3NCH2* → CH3NCH2(g)", "times": "4", "values": "as above"}, {"step": "2 H* → H2*", "times": "2", "values": "as above"}, {"step": "H2* → H2(g)", "times": "2", "values": "as above"}, {"step": "Mo* → Mo(s)", "values": "as above"}]}, "by_thermodynamics": {"about": "Each reactant's most favourable overall reaction by itself or with the film, whatever its rate, among the calculated solids and this network's gases, by rev-vdW-DF2's free energy at 300 °C.", "Mo(N(CH3)2)4": {"reaction": "15/2 Mo3Si(s) + Mo(N(CH3)2)4(g) → 3/2 Mo5Si3(s) + Si3N4(s) + 8 Mo2C(s) + 12 H2(g)", "electronic energy, and free energy at 200, 300 and 400 °C with each gas at 1 bar, in eV": {"rev-vdW-DF2": [-5.75, -14.14, -15.34, -16.57], "r²SCAN+rVV10": [-4.56, -12.96, -14.15, -15.38], "optB88-vdW": [-6.26, -14.66, -15.85, -17.08], "RPBE": [-2.05, -10.44, -11.64, -12.87]}, "agreement": "The functionals agree on the sign at 300 °C, where they differ by up to 4.21 eV, or 30% of its mean size."}, "SiH3CH3": {"reaction": "11/4 Mo3Si(s) + SiH3CH3(g) → 5/4 Mo5Si3(s) + Mo2C(s) + 3 H2(g)", "electronic energy, and free energy at 200, 300 and 400 °C with each gas at 1 bar, in eV": {"rev-vdW-DF2": [-0.38, -1.69, -1.89, -2.1], "r²SCAN+rVV10": [-0.08, -1.39, -1.59, -1.8], "optB88-vdW": [-0.2, -1.51, -1.71, -1.92], "RPBE": [0.13, -1.18, -1.38, -1.59]}, "agreement": "The functionals agree on the sign at 300 °C, where they differ by up to 0.51 eV, or 31% of its mean size."}}, "decomposition_in_the_gas": {"method": "Single points in Gaussian bases in our DFT code, on PBE0-D3(BJ) structures, for the single steps that a search with the learned potential OrbMol-v2 found likeliest. Saddles have transition-state theory's rates, and bonds that break without one a ceiling, from rejoining at every collision. The rates are for 10 Pa of the vapour in 100 Pa of N2, and are forward ones alone, so less is lost where the products rejoin. Surfaces, chains and routes of several steps aren't counted, and can be far faster. Against 5 measured rates of silanes' and aluminium alkyls' eliminations at high pressure, the rates were off by a mean factor of 18.1 in ωB97M-V, 19.8 in PBE0-D3(BJ) and 86.0 in r²SCAN-D4. As free-energy barriers, in ωB97M-V, 8 differences between them of over 0.2 eV (0.68 on average) were 29% off, and 100% had the right sign. So ωB97M-V missed our pass mark (tenfold, with differences under 50% off and 85% right in sign). No transition metal's rate was checked, nor the slowing at low pressure. These rates aren't in the simulation.", "Mo(N(CH3)2)4": {"fastest_at_400_°C": "Mo(N(CH3)2)4 → Mo(N(CH3)2)3(CH3N) + CH3", "log10 of a ceiling on the calculated channels' forward rate per second at 200, 300 and 400 °C": {"ωB97M-V": [-1.0, 2.5, 5.1], "PBE0-D3(BJ)": [0.7, 4.1, 6.2], "r²SCAN-D4": [4.8, 6.6, 6.8], "ωB97M(2)": [0.7, 4.1, 6.2]}}, "SiH3CH3": {"fastest_at_400_°C": "SiH3CH3 → SiHCH3 + H2", "doubts": ["This molecule is one of the check's. At 915 °C and high pressure, ωB97M-V's rate for single molecules is 1.8 times too slow."], "log10 of the calculated channels' forward rate per second at 200, 300 and 400 °C": {"ωB97M-V": [-14.1, -9.2, -5.7], "PBE0-D3(BJ)": [-12.9, -8.2, -4.9], "r²SCAN-D4": [-12.6, -7.9, -4.7], "ωB97M(2)": [-15.1, -10.0, -6.4], "CCSD(T)": [-14.6, -9.5, -6.0]}}}}, "simulated_growth": {"about": "Simulated every 25 °C. Growth is the metal's atoms a nm² in the last cycle, and counts from 0.15. It's unlimited, as in chemical vapour deposition, if it's over 30 or if a dose of the precursor by itself still deposits over a quarter as much after 200 to 1,900 s of it, on the shared steps, which lack any traps or routes that this cycle's add. That deposit may then still be changing, by tenfold or more. What one reactant deposits otherwise is named at about that share, and etching is a net loss of the metal. Such rates assume an endless supply of gas. Self-limited growth needn't be saturated, since the cycle may clear the residues that stop a reactant by itself. A window is where growth is self-limited, the metal's share of the deposit is within 9 at.% of the film's, the precursor doesn't go on depositing with its residues, and no foreign solid is named. One is named only if it's favoured at the end of every dose (in unlimited growth, of the precursor's), among the elements and the incomplete set of compounds, nearly all binary, that were calculated. The face also has to hold over one atom a nm² of each of its foreign elements, even if only in whole ligands, so a solid may be favoured within a window too. Of several, the one that gains most for each of its atoms is named, though another may be more stable. Where the cycles swing, and no solid passes that test in all of them, one that passes it in over half of them is named. Wherever growth passed those tests as self-limited, up to five cycles were also run with the precursor's dose 100 times as long, and likewise with that of any co-reactant with Al or Zn. The precursor's part of a deposit is its metal, and that co-reactant's is all the rest. Unless that part was then under 4.5 atoms a nm², or under 7.5 times the usual growth, whole runs followed with the dose 10 and 100 times as long, and one that swings gives its mean. A rise from one length to the next is steep if each usual dose's length adds over 0.15 atoms a nm², and over a quarter of the usual growth. Growth doesn't count as self-limited where that part passes 45 atoms a nm² (80 for the precursor on a metal, with a co-reactant of Si or B, or with one of Al or Zn where the precursor alone deposits under 0.15) with or after a steep rise, even if it then levels off. Where the hundredfold dose gave under 45, but over 13.5 and over 22.5 times the usual growth, a dose 1,000 times as long was run too, which counts only if its own rise is steep. All those runs start from the clean face, which a longer dose can poison sooner, so a rise can be missed. The amounts are given up to 400 °C, and not for the further runs. All four functionals put every checked deposition from a halide, a carbonyl or RuO4 too far uphill, by about half of its enthalpy's mean size, so a lack of growth, or etching, may be false even where they agree.", "doubt": "Any metal from the precursor by itself grows at this compound face's rates, though it would soon cover the face, so such growth may be false. The precursor's carbon has no sink in the model's main runs, so any that stays shuts the face, and limits the growth by assumption. A lack of deposition by the precursor alone, or a window's upper end, is therefore no sign that it's stable. In the other limit, if its carbon can also become graphite with no barrier, which may be too easy, the precursor alone first goes on depositing at 100 °C in rev-vdW-DF2. Only bare C atoms and chains become graphite, so any other fragments can jam the face, and delay that by over 100 K.", "rev-vdW-DF2": {"outcomes": {"50 to 100 °C": "no growth of Mo3Si, with solid C favoured", "125 °C": "no growth of Mo3Si, with solid C favoured; the precursor by itself deposits more if its residues can form Mo2N", "150 to 175 °C": "no growth of Mo3Si, with solid C favoured", "200 °C": "no growth of Mo3Si, with solid SiC favoured", "225 to 275 °C": "no growth of Mo3Si, with solid SiC favoured; the precursor by itself deposits more if its residues can form MoC", "300 to 375 °C": "no growth of Mo3Si, with solid SiC favoured; the precursor by itself deposits more if its residues can form Mo2C", "400 to 600 °C": "no growth of Mo3Si, with solid SiC favoured; the precursor by itself deposits more if its residues can form MoC", "625 to 650 °C": "unlimited growth, off the film's composition, with solid SiC favoured; the precursor by itself deposits more if its residues can form MoC"}, "°C": [100, 150, 200, 250, 300, 350, 400], "Mo in a cycle": [0, 0, 0, 0, 0, 0, 0], "Si in a cycle": [0, 0.099, 0, 0, 0, 0, 0], "Mo from the precursor alone, with no sink for its carbon": [0.11, 0.32, 0.59, 0.82, 0.97, 1.3, 1.7], "the same if its residues can form solids": [0.12, 0.37, 0.66, 3.1, 12, 38, 140], "Mo from the precursor alone, if its residues can form solids, and its carbon graphite, with no barrier": [0.19, 5.4, 92, 1300, 13000, 49000, 76000], "still_changing_in_the_last_cycle": "75 and 575 °C", "C left in broken ligands by its first dose": [5.2, 8.7, 12, 13, 12, 12, 13], "at_400_°C_where_the_cycles_give_no_growth": {"left_on_each_nm2": {"Si*": 18, "C2*": 7.4}, "most_limiting_step": "None was found within a few cycles, but making C2H2* → C2H2(g) ten times faster both ways helps later. Over the last 20 of 200 more cycles the mean growth is 0.034 with that haste, and 5.5e-08 without. No other step was followed so long."}}, "r²SCAN+rVV10": {"outcomes": {"50 to 175 °C": "no growth of Mo3Si, with solid C favoured", "200 °C": "no growth of Mo3Si, with solid Si3N4 favoured", "225 °C": "no growth of Mo3Si, with solid SiC favoured", "250 to 275 °C": "no growth of Mo3Si, with solid SiC favoured; the precursor by itself deposits more if its residues can form MoC", "300 to 450 °C": "no growth of Mo3Si, with solid SiC favoured; the precursor by itself deposits more if its residues can form Mo2C", "475 to 650 °C": "no growth of Mo3Si, with solid SiC favoured; the precursor by itself deposits more if its residues can form MoC"}, "°C": [100, 150, 200, 250, 300, 350, 400], "Mo in a cycle": [0, 0, 0, 0, 0, 0, 0], "Si in a cycle": [0.0069, 0.016, 0, 0, 0, 0, 0], "Mo from the precursor alone, with no sink for its carbon": [0.025, 0.061, 0.41, 0.51, 1.2, 0.71, 0.5], "the same if its residues can form solids": [0.026, 0.078, 0.41, 1.0, 3.9, 15, 30], "Mo from the precursor alone, if its residues can form solids, and its carbon graphite, with no barrier": [0.059, 0.014, 34, 490, 5200, 36000, 100000], "still_changing_in_the_last_cycle": "100 °C", "where_the_layer_swings_from_cycle_to_cycle_so_that_the_last_ones'_mean_is_given": "650 °C", "C left in broken ligands by its first dose": [4.7, 8.5, 9.0, 13, 14, 13, 12], "at_400_°C_where_the_cycles_give_no_growth": {"left_on_each_nm2": {"Si*": 18, "C2*": 7.4}, "most_limiting_step": "None was confirmed. Making Mo(N(CH3)2)4* → Mo(N(CH3)2)3* + N(CH3)2* ten times faster both ways raises the growth a few cycles later from 0.00016 to 0.00087, the most of 2 tried that pile up no residue, but that gain fades. Over the last 20 of 200 more cycles the mean growth is 1.3e-08 with that haste, and 1.5e-09 without. No other step was followed so long."}}, "optB88-vdW": {"outcomes": {"50 to 150 °C": "no growth of Mo3Si, with solid C favoured", "175 to 200 °C": "no growth of Mo3Si, with solid Si3N4 favoured", "225 to 250 °C": "no growth of Mo3Si, with solid SiC favoured; the precursor by itself deposits more if its residues can form MoC", "275 to 400 °C": "no growth of Mo3Si, with solid SiC favoured; the precursor by itself deposits more if its residues can form Mo2C", "425 °C": "no growth of Mo3Si, with solid SiC favoured; the precursor by itself deposits more if its residues can form MoC", "450 to 650 °C": "unlimited growth, off the film's composition, with solid SiC favoured; the precursor by itself deposits more if its residues can form MoC"}, "°C": [100, 150, 200, 250, 300, 350, 400], "Mo in a cycle": [0, 0, 0, 0.0059, 0.014, 0.03, 0.085], "Si in a cycle": [0, 0.054, 0, 0.012, 0.028, 0.061, 0.17], "Mo from the precursor alone, with no sink for its carbon": [0.085, 0.082, 1.3, 1.2, 0.95, 1.2, 1.9], "the same if its residues can form solids": [0.087, 0.1, 1.4, 2.0, 7.5, 23, 78], "Mo from the precursor alone, if its residues can form solids, and its carbon graphite, with no barrier": [0.23, 8.9, 160, 1500, 7600, 33000, 120000], "still_changing_in_the_last_cycle": "200 °C", "earlier_cycles_that_did_grow_where_the_last_doesn't,_if_ten_or_more": {"100 °C": 13}, "C left in broken ligands by its first dose": [4.8, 8.2, 10, 15, 14, 14, 14], "at_400_°C_where_the_cycles_give_no_growth": {"left_on_each_nm2": {"Si*": 18, "C2*": 7.4}, "most_limiting_step": "Mo(N(CH3)2)4* → Mo(N(CH3)2)3* + N(CH3)2*, in the dose and purge of Mo(N(CH3)2)4. Its barrier on the bare face is 0.24 eV. Made ten times faster both ways, it raises the growth a few cycles later from 0.085 to 3.6, the most of 25 tried that pile up no residue. Over the last 20 of 200 more cycles the mean growth is 3.6 with that haste, and 0.085 without."}}, "RPBE": {"outcomes": {"50 to 150 °C": "no growth of Mo3Si, with solid C favoured", "175 to 400 °C": "no growth of Mo3Si, with solid SiC favoured", "425 to 650 °C": "no growth of Mo3Si"}, "°C": [100, 150, 200, 250, 300, 350, 400], "Mo in a cycle": [0, 0, 0, 0, 0, 0, 0], "Si in a cycle": [0.049, 0, 0, 0, 0, 0, 0], "Mo from the precursor alone, with no sink for its carbon": [0, 0, 0, 0, 0, 0, 0], "Mo from the precursor alone, if its residues can form solids, and its carbon graphite, with no barrier": [0, 0, 0, 0, 0, 0, 0], "C left in broken ligands by its first dose": [0, 0, 0, 0, 0, 0, 0], "at_400_°C_where_the_cycles_give_no_growth": {"left_on_each_nm2": {"Si*": 18, "C2*": 0.55}, "most_limiting_step": "Mo(N(CH3)2)4* → Mo(N(CH3)2)3* + N(CH3)2*, in the dose and purge of Mo(N(CH3)2)4. Its barrier on the bare face is 0.52 eV. Made ten times faster both ways, it raises the growth a few cycles later from 0.00055 to 0.0055, the most of 18 tried that pile up no residue. Over the last 20 of 200 more cycles the mean growth is 0.0059 with that haste, and 0.00056 without."}}, "rev-vdW-DF2, if every adsorbate crowds every other": {"50 to 100 °C": "no growth of Mo3Si, with solid C favoured", "125 °C": "no growth of Mo3Si, with solid C favoured; the precursor by itself deposits more if its residues can form MoN", "150 °C": "no growth of Mo3Si, with solid C favoured; the precursor by itself deposits more if its residues can form Mo2N", "175 °C": "no growth of Mo3Si, with solid Si3N4 favoured", "200 °C": "unlimited growth, off the film's composition, with solid C favoured", "225 °C": "unlimited growth, with solid C favoured", "250 to 275 °C": "growth, off the film's composition, with solid C favoured; a dose converts or removes nearly all of the main solid within reach, so the amounts may depend on that assumed depth; the deposit rises steeply with a longer dose of Mo(N(CH3)2)4, to several layers; the precursor by itself deposits more if its residues can form MoC", "300 to 400 °C": "no growth of Mo3Si; the precursor by itself deposits more if its residues can form Mo2C", "425 °C": "no growth of Mo3Si; the precursor by itself deposits more if its residues can form MoC", "450 °C": "the equations couldn't be integrated", "475 to 650 °C": "no growth of Mo3Si; the precursor by itself deposits more if its residues can form MoC"}}, "one_simulated_cycle": {"about": "Cycle 100 of rev-vdW-DF2's simulation at 400 °C, on each nm². Only the largest amounts are given.", "doses": [{"dose": "Mo(N(CH3)2)4", "gases_given_off_less_taken_up": {}, "left_after_its_purge": {"Si*": 18, "C2*": 7.4}, "change_in_solids": {}}, {"dose": "SiH3CH3", "gases_given_off_less_taken_up": {}, "left_after_its_purge": {"Si*": 18, "C2*": 7.4}, "change_in_solids": {}}]}, "simulated_window_up_to_400_°C": {"rev-vdW-DF2": "none", "r²SCAN+rVV10": "none", "optB88-vdW": "none", "RPBE": "none", "agreement": "No functional has one.", "rev-vdW-DF2, if every adsorbate crowds every other": "none"}}